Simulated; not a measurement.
{"formula": "C12H20AuF6N4Sb", "space_group": "P-1", "property": "electric field gradients and quadrupole couplings", "method": {"name": "r²SCAN+rVV10", "program": "dft", "known_error": "These runs use's own PAW data, which differ from the ground state's."}, "notes": ["The gradients are for atoms at rest. Vzz is the tensor's principal value of largest size. A coupling is the size of eQVzz/h, for the isotope's tabulated quadrupole moment Q (Stone, IAEA, INDC(NDS)-0833, 2021). A site's number counts its element's sites in the structure's order.", "Spin–orbit coupling is left out, which can move the gradients at and beside Au and Sb. In our tests it moved some heavy elements' by next to nothing, and Bi's in Bi₂Se₃ by over half.", "Our tests had no ²H, and no ¹⁴N in a molecule. Where water or a CH₃, NH₃ or NH₄ group turns, a measured coupling is an average, and can be far smaller.", "The remaining notes are on the crystal's structure and ground state.", "In a crystal of molecules, the gap in r²SCAN+rVV10 was typically 35 to 45% narrower than by G₀W₀ in our tests."], "values": {"sites": {"N1": {"Vzz_1e21_V_per_m2": 7.3, "asymmetry": 0.29, "isotope": "14N", "quadrupole_coupling_size_MHz": 3.61, "highest_NQR_line_MHz": 2.97}, "N2": {"Vzz_1e21_V_per_m2": -7.86, "asymmetry": 0.68, "isotope": "14N", "quadrupole_coupling_size_MHz": 3.89, "highest_NQR_line_MHz": 3.58}, "H1": {"Vzz_1e21_V_per_m2": 2.67, "asymmetry": 0.03, "isotope": "2H", "quadrupole_coupling_size_MHz": 0.184, "highest_NQR_line_MHz": 0.14}, "H2": {"Vzz_1e21_V_per_m2": 2.7, "asymmetry": 0.05, "isotope": "2H", "quadrupole_coupling_size_MHz": 0.187, "highest_NQR_line_MHz": 0.142}, "H3": {"Vzz_1e21_V_per_m2": 2.6, "asymmetry": 0.1, "isotope": "2H", "quadrupole_coupling_size_MHz": 0.18, "highest_NQR_line_MHz": 0.139}, "H4": {"Vzz_1e21_V_per_m2": 2.58, "asymmetry": 0.08, "isotope": "2H", "quadrupole_coupling_size_MHz": 0.178, "highest_NQR_line_MHz": 0.137}, "H5": {"Vzz_1e21_V_per_m2": 2.69, "asymmetry": 0.02, "isotope": "2H", "quadrupole_coupling_size_MHz": 0.186, "highest_NQR_line_MHz": 0.141}, "H6": {"Vzz_1e21_V_per_m2": 2.88, "asymmetry": 0.08, "isotope": "2H", "quadrupole_coupling_size_MHz": 0.199, "highest_NQR_line_MHz": 0.154}, "H7": {"Vzz_1e21_V_per_m2": 2.66, "asymmetry": 0.03, "isotope": "2H", "quadrupole_coupling_size_MHz": 0.184, "highest_NQR_line_MHz": 0.139}, "H8": {"Vzz_1e21_V_per_m2": 2.57, "asymmetry": 0.09, "isotope": "2H", "quadrupole_coupling_size_MHz": 0.177, "highest_NQR_line_MHz": 0.137}, "H9": {"Vzz_1e21_V_per_m2": 2.66, "asymmetry": 0.04, "isotope": "2H", "quadrupole_coupling_size_MHz": 0.184, "highest_NQR_line_MHz": 0.139}, "H10": {"Vzz_1e21_V_per_m2": 2.67, "asymmetry": 0.04, "isotope": "2H", "quadrupole_coupling_size_MHz": 0.184, "highest_NQR_line_MHz": 0.14}, "Au": {"Vzz_1e21_V_per_m2": -60.6, "asymmetry": 0.26, "Vzz_axis": "towards a neighbouring N", "isotope": "197Au", "quadrupole_coupling_size_MHz": 801, "highest_NQR_line_MHz": 405}, "Sb": {"Vzz_1e21_V_per_m2": -1.7, "asymmetry": 0.17, "isotope": "121Sb", "quadrupole_coupling_size_MHz": 22.3, "highest_NQR_line_MHz": 6.66}, "C1": {"Vzz_1e21_V_per_m2": 1.09, "asymmetry": 0.44}, "C2": {"Vzz_1e21_V_per_m2": -2.6, "asymmetry": 0.67}, "C3": {"Vzz_1e21_V_per_m2": 3.85, "asymmetry": 0.03}, "C4": {"Vzz_1e21_V_per_m2": 1.35, "asymmetry": 0.42}, "C5": {"Vzz_1e21_V_per_m2": -2.88, "asymmetry": 0.33}, "C6": {"Vzz_1e21_V_per_m2": 1.22, "asymmetry": 0.3}, "F1": {"Vzz_1e21_V_per_m2": 15.3, "asymmetry": 0.03}, "F2": {"Vzz_1e21_V_per_m2": 15.0, "asymmetry": 0.02}, "F3": {"Vzz_1e21_V_per_m2": 15.0, "asymmetry": 0.02}}}, "structure": {"cell": {"a": 7.155, "b": 7.652, "c": 8.169, "alpha": 87.02, "beta": 82.48, "gamma": 70.91}, "sites": [["N", "2i", 0.1162, 0.7337, 0.9339], ["N", "2i", 0.2014, 0.5958, 0.0399], ["H", "2i", 0.0373, 0.287, 0.4081], ["H", "2i", 0.0004, 0.9115, 0.6636], ["H", "2i", 0.2569, 0.502, 0.2758], ["H", "2i", 0.0346, 0.6934, 0.2643], ["H", "2i", 0.193, 0.7519, 0.5364], ["H", "2i", 0.3095, 0.3742, 0.6946], ["H", "2i", 0.2889, 0.2076, 0.1226], ["H", "2i", 0.2718, 0.7268, 0.2302], ["H", "2i", 0.5043, 0.2723, 0.1134], ["H", "2i", 0.5337, 0.845, 1.0547], ["Au", "1a", 0, 0, 0], ["Sb", "1f", 0.5, 0, 0.5], ["C", "2i", 0.0719, 0.7655, 0.6362], ["C", "2i", 0.1496, 0.6586, 0.7832], ["C", "2i", 0.1901, 0.6324, 0.2134], ["C", "2i", 0.2588, 0.4714, 0.7943], ["C", "2i", 0.2891, 0.4349, 0.9584], ["C", "2i", 0.393, 0.2586, 0.0399], ["F", "2i", 0.2642, 0.0644, 0.6506], ["F", "2i", 0.3634, 0.9471, 0.3351], ["F", "2i", 0.4341, 0.2502, 0.4278]], "relaxed_in": "r²SCAN+rVV10", "starting_structure": "a measured one from the Crystallography Open Database"}, "ground_state": {"method": "r²SCAN+rVV10", "program": "dft", "energy_above_hull_meV_per_atom": 200, "magnetic_order": "none"}, "notes_on_the_results": {"notes": ["By Löwdin's projections in the DFT code, Au's d orbitals hold 9.56 electrons, and dxy + dx²−y² − (dxz + dyz)/2 − dz² is +0.39, with z along the axis of Vzz. These counts move charge from anions to cations, so they compare only between sites with like neighbours, and to about 0.03 electron. A positive imbalance makes Vzz more positive, but uneven p orbitals, which aren't counted, often outweigh it.", "The gradient at Au is less sure than the known error says. Those of linear gold(I) were 11 to 38% too small, and those of square-planar gold(III) up to 1.9 mm/s off, most of all where the measured one is near zero.", "The remaining notes are on the crystal's structure and ground state.", "Its volume ends 10% smaller than in the measured structure from which it began. The calculation leaves out thermal and zero-point expansion."]}, "run_times": {"this_property": ["r²SCAN+rVV10 single point with electric field gradients (44 atoms, 120 k-points): 67 s on 4 vCPUs (Intel Xeon).", "r²SCAN+rVV10 single point (44 atoms, 120 k-points): 21 s on 16 vCPUs (AMD EPYC).", "Together these used 10 vCPU-minutes."]}}